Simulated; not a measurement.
{"formula": "Zr4Co3Al16", "space_group": "P4/mmm", "property": "Bader charges", "method": {"name": "r²SCAN, with Bader's analysis of the density", "program": "our DFT code", "known_error": "In our tests on over 100 crystals, our DFT code's and VASP's mean charges of an element differed by 0.01 e in the median, and by about 0.3 e at most, in perchlorates, where our DFT code's match a calculation with all the electrons."}, "notes": ["Sites are numbered by element in the order of the structure's list, and are given only where an element's atoms differ by 0.05 e or more.", "A Bader charge is not an oxidation state: in a salt it's usually smaller, and in an alloy it also counts how the atoms share the space.", "Our own script averages the atoms' charges, and gives any maximum of the density on a bond between two like atoms of a non-metal or metalloid to those atoms.", "Electrons between the atoms, as in an electride, count as an atom's unless the density has a maximum there.", "The remaining notes are on the crystal's structure and ground state.", "r²SCAN puts the magnetic metals Cr, Fe and Co too low in energy beside many of their compounds, so one that has been made can seem unstable, most of all where that element is among its competing phases."], "values": {"mean_charges_e": {"Zr": 1.07, "Co": -3.79, "Al": 0.45}, "charges_of_unlike_sites_e": {"Co1": -3.54, "Co2": -3.92, "Al1": -0.05, "Al2": -0.34, "Al3": 0.18, "Al4": 0.9}, "mean_basin_volumes_Å3": {"Zr": 16.0, "Co": 28.6, "Al": 13.7}}, "structure": {"cell": {"a": 5.848, "c": 10.807}, "sites": [["Zr", "4i", 0, 0.5, 0.1915], ["Co", "1a", 0, 0, 0], ["Co", "2e", 0, 0.5, 0.5], ["Al", "2g", 0, 0, 0.2132], ["Al", "2h", 0.5, 0.5, 0.1949], ["Al", "4j", 0.2754, 0.2754, 0], ["Al", "8r", 0.2528, 0.2528, 0.3811]], "relaxed_in": "r²SCAN", "starting_structure": "a calculated one from the Alexandria database"}, "ground_state": {"method": "r²SCAN", "program": "our DFT code", "energy_above_hull_meV_per_atom": 49, "magnetic_order": "none"}, "run_times": {"this_property": ["Our DFT code, r²SCAN single point with Bader charges (23 atoms, 294 k-points): 24 s on 16 vCPUs (AMD EPYC)."]}}